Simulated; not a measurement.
{"formula": "HfZrNbPd", "space_group": "P4mm", "property": "optical response and colour of a metal", "method": {"name": "r²SCAN", "program": "dft", "known_error": "In our tests on 21 metals, its reflectance near 633 nm missed the measured one by 4 percentage points in the median, but by 19 to 28 in copper, TiN and AuAl₂, and in an earlier test by 38 in VN."}, "notes": ["The spectrum is that of independent particles, without local fields or spin–orbit coupling. The free electrons' damping isn't calculated, but taken as 0.1 eV. The transitions between bands are smeared by 0.1 eV, and their lifetimes, which would smooth peaks and dips, are left out.", "A reflectance is a flat surface's at normal incidence, and the colour is that of its mirror reflection in daylight. They and ε are means over polarisations. The film is free-standing and has that mean ε, and the sunlight is AM1.5G. The sphere is far smaller than the wavelength, and a value for a range is a mean over photon energy.", "The lowest plasmon is taken as the first energy at which ε₁ rises through zero with an ε₂ under 2, or under 5 if that zero is sharp. The strongest peak of energy loss can lie far higher. Over 8 eV ε₁ often grazes zero, so the plasmon can be many eV wide, and another zero could have counted. Its energy hasn't been tested against measurement."], "values": {"unscreened_plasma_energy_of_free_electrons_eV": 5.11, "least_unscreened_plasma_energy_over_polarisations_eV": 3.97, "polarisation_of_plasmon_and_onset": "across c", "lowest_plasmon_eV": 11.89, "interband_onset_eV": null, "reflectance_percent": {"450 nm": 53, "550 nm": 63, "633 nm": 62, "650 nm": 63}, "permittivity_at_633_nm": {"ε1": -8.1, "ε2": 23}, "interband_ε2": {"0.5 eV": 71, "0.75 eV": 66, "1 eV": 50, "1.25 eV": 36, "1.5 eV": 28, "2 eV": 22, "3 eV": 11, "5 eV": 11}, "plasmonic_quality_−ε1/ε2_at_633_nm": 0.36, "colour_CIELAB": {"L*": 83, "a*": -3, "b*": 8, "C*": 9}, "sunlight_absorbed_by_an_opaque_piece_percent": 35, "daylight_through_a_10_nm_film_percent": 22, "width_of_hyperbolic_range_eV": 0.0, "absorption_of_a_small_sphere_in_water_um2_per_um3": {"400 to 700 nm": 17, "700 to 1350 nm": 4.1}, "mean_interband_ε2_from_800_to_2500_nm": 49}, "structure": {"cell": {"a": 3.352, "c": 6.794}, "sites": [["Hf", "1a", 0, 0, 0], ["Zr", "1a", 0, 0, 0.4958], ["Nb", "1b", 0.5, 0.5, 0.7492], ["Pd", "1b", 0.5, 0.5, 0.2431]], "relaxed_in": "r²SCAN", "starting_structure": "a calculated one from the Alexandria database"}, "ground_state": {"method": "r²SCAN", "program": "dft", "energy_above_hull_meV_per_atom": 44, "magnetic_order": "none"}, "notes_on_the_results": {"notes": ["The free electrons' plasma energy is 5.11 eV (5.6 across c and 4.0 along c). The plasmon is given for light polarised across c, where the crystal conducts best. That polarisation's ε₁ first rises through zero at 3.31 eV, but with an ε₂ of 9.5 that is too damped to count as a plasmon. The lowest zero that is sharp, or has little loss, is the plasmon at 11.89 eV.", "Up to 8 eV, the mean ε₂ of the transitions between bands has a local peak of 15 at 4.1 eV. For light polarised across c, the ε₂ of the transitions between bands is already over 1 at 0.3 eV, the lowest energy that is looked at, so no onset is given. A clear window, in which it stays under 1 just above the plasmon, is looked for only where the plasmon lies under 5 eV.", "At 633 nm, by axis, ε is −12 + 25i across c and −0.82 + 18i along c. Depending on the polarisation, it reflects 67% across c and 53% along c, a contrast of 14 points.", "The absorption of a small sphere of it in water has no strong, clear peak between 0.5 and 5 eV, but rises to 48 μm² per μm³ by 5 eV. The sphere's plasmon needs ε₁ near −3.5 and a small ε₂.", "From 2.38 eV to 3.30 eV, ε₁ is negative for one polarisation and positive for another, and that is the widest of several such stretches. But to count as hyperbolic it has to be larger in size than ε₂ in both, and no such range is 0.05 eV wide. Within that stretch it comes nearest at 3.09 eV, where ε is −2.3 + 9.2i across c and 3.5 + 14i along c."]}, "run_times": {"this_property": ["r²SCAN single point with independent-particle optics (4 atoms, 810 k-points, 405-point k-mesh for the optics, 79 bands, k·p interpolation between the k-points): 41 s on 4 vCPUs (AMD EPYC)."]}}